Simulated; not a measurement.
{"formula": "ScCoPdZn", "space_group": "F-43m", "property": "a calculation that gave no result", "of": {"calculation": "magnetocrystalline anisotropy", "settings": {"functional": "r2SCAN", "self-consistent": false}}, "method": {"name": "magnetocrystalline anisotropy, for the crystal as relaxed in r²SCAN", "program": "dft"}, "notes": ["The remaining notes are on the crystal's structure and ground state.", "r²SCAN puts the magnetic metals Cr, Fe and Co too low in energy beside many of their compounds, so one that has been made can seem unstable, most of all where that element is among its competing phases.", "r²SCAN can give a metal moments that are too large, or that the real one lacks, and can choose the wrong order."], "caution": "The crystal's structure or ground state is in some doubt; see the notes after the results.", "structure": {"cell": {"a": 6.181}, "sites": [["Sc", "4a", 0, 0, 0], ["Co", "4c", 0.25, 0.25, 0.25], ["Pd", "4d", 0.75, 0.75, 0.75], ["Zn", "4b", 0.5, 0.5, 0.5]], "relaxed_in": "r²SCAN", "starting_structure": "a calculated one from the Open Quantum Materials Database"}, "ground_state": {"method": "r²SCAN", "program": "dft", "energy_above_hull_meV_per_atom": 99, "magnetic_order": "antiferromagnetic"}, "notes_on_the_results": {"notes": ["The anisotropy is not settled, since the spins' response to spin–orbit coupling comes out unstable. An unstable response may be the method's fault, or the calculated collinear order may be no minimum.", "The remaining notes are on the crystal's structure and ground state.", "In its magnetic order, a distortion strains the crystal by up to 1.9%, which is averaged out in the structure that is given."]}, "run_times": {"this_calculation": ["r²SCAN single point with force-theorem magnetic anisotropy, stopped by an error, 3 runs (16 atoms, 6×6×6 k-mesh, spin-polarised): 56 to 96 s each on 16 vCPUs (AMD EPYC), summing to 3.7 min."]}}